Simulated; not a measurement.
{"material": "amorphous SiO₂/largely crystalline HfO₂ with an oxide layer of 75% Nb and 25% Ta", "family": "dipole layers between amorphous silica and largely crystalline hafnia", "design": {"dopant": "Ta", "codopant": "Nb", "share": 75}, "added_cations_1e14_per_cm2": {"Nb": 5.44, "Ta": 1.81}, "method": "Learned potentials made this structure. NEP89 quenched the two films, and PET-MAD relaxed them, and then, with every mass set to 25 u, melted the middle of the stack at 5000 K, held it at 3200 K for 4.5 ps, cooled it to 1400 K in 9 ps and then to 100 K, and relaxed it. r²SCAN at 500 eV (PAW, Γ point, dipole correction) then relaxed it for up to 12 steps, towards 0.12 eV/Å. Atoms tagged 0 stayed where the potentials put them, and those tagged 2 moved as one body. The undoped stacks' and crystalline oxides' values were calculated beforehand in the DFT code, with the same PAW files. A threshold shift is the vacuum step of a blank, which is the same stack with a layer of HfO₂, less this stack's.", "check_against_measurements": "This method missed its check: for six elements, differences between mean shifts were 0.32 V off, where 0.25 was allowed and predicting no change gives 0.44. That supports a large change's direction, and not its size. The other quantities are unchecked. No measured shift was compared for Nb.", "limits": "There is no silicon channel, gate metal or fixed charge, and the layer was put at the interface by hand. The potentials have no explicit long-range electrostatics. PET-MAD's energies favour large dipoles more than r²SCAN's do, so it probably exaggerates differences between layers. The slab's free faces can set its gap. The melt's height is fixed by an assumed volume for each oxide, which the added thickness mostly repeats.", "note": "This is one small glass. Its step scatters from glass to glass by 0.6 to 1.2 V, depending on the layer, so only the mean of many is a prediction. A state's shares are as the DFT code divides it among the atoms, and another division would give other shares.", "zero_of_the_shifts": "The blank only adds HfO₂ to HfO₂, which should shift nothing, yet its vacuum step lies 0.26 ± 0.05 V from that of the stack with no layer, for an unknown cause. So the zero of these shifts is unsure by about that much, and those from the blank were mostly more negative than the measured ones.", "threshold_shift_of_all_cells_V": {"mean": -0.292, "standard_error": 0.065, "cells": 128, "mean_from_the_stack_with_no_layer": -0.027}, "r2SCAN": {"vacuum_step_hafnia_less_silica_eV": -1.81, "slab_gap_eV": 3.046, "highest_filled_state_shares": {"O": 0.95, "Si": 0.0, "Hf": 0.04, "Nb": 0.01, "Ta": 0.0}, "lowest_empty_state_shares": {"O": 0.34, "Si": 0.0, "Hf": 0.02, "Nb": 0.63, "Ta": 0.01}, "threshold_shift_V": 0.165, "largest_force_left_eV_per_angstrom": 0.077, "dopants": {"Nb": {"effective_coordination_number": 5.28, "oxygen_bond_angstrom": 1.951, "share_of_its_oxygens_on_Si": 0.07, "share_of_its_oxygens_on_Hf": 0.74}, "Ta": {"effective_coordination_number": 4.69, "oxygen_bond_angstrom": 1.913, "share_of_its_oxygens_on_Si": 0.56, "share_of_its_oxygens_on_Hf": 0.22}}, "Si_O_Si_bridges": 42, "oxygens_on_one_Si": 12, "O_O_bonds": 0}, "structure_from_the_learned_potentials": {"cell_angstrom": [10.5, 10.5, 30.0], "elements": "O O O O O O Si Si Si O O O Si O Si Si Si Si O O O O O Si O O O Si O O Si O O O Si O O O Si O O Si O O O O O Si Si O Si O O O O O Si O O Si O Si O Si Si Si O O Si O O O O Hf Hf O Hf Hf O O Hf O O O Hf O O O O O O O Hf O Hf O O O O O Hf Hf O O O Hf Hf Hf O Hf O Hf O O O Hf O Hf O O O O O Hf O O O O O Hf O O Hf O Hf O O O Hf O O Hf Hf O O O Nb O O O O O O O Nb O Nb Ta O O O Nb O O Ta O O O Nb O O Nb", "tags": "1100110000001101000110000111010110110110110000010000101110000101010101111222211212222121212221212122212221121111211212122121111222121111111122121111111111111111111111111111", "positions_angstrom": [[6.129, 0.18, 15.17], [3.838, 5.229, 10.948], [2.245, 6.961, 6.082], [9.739, 0.756, 5.295], [0.889, 2.101, 11.705], [7.423, 10.043, 10.013], [4.377, 3.445, 6.863], [8.325, 4.834, 6.644], [2.793, 5.748, 7.01], [3.972, 4.904, 6.231], [1.731, 2.239, 8.933], [9.006, 8.667, 5.623], [4.375, 6.618, 14.485], [3.51, 7.413, 13.348], [6.05, 4.673, 8.871], [8.098, 0.18, 11.365], [5.438, 9.182, 6.7], [8.047, 7.608, 6.42], [8.058, 1.578, 7.066], [1.58, 4.197, 10.464], [3.405, 7.663, 10.707], [2.16, 9.079, 7.832], [0.265, 2.458, 6.872], [9.608, 6.411, 8.654], [4.755, 3.789, 8.424], [7.031, 3.707, 9.716], [1.339, 6.462, 12.051], [0.168, 9.183, 11.514], [3.973, 8.956, 6.024], [8.652, 6.041, 13.536], [6.451, 1.424, 6.944], [7.939, 1.781, 11.272], [8.265, 4.379, 11.764], [10.213, 9.863, 7.502], [8.272, 3.219, 10.615], [9.725, 3.033, 9.872], [1.187, 9.284, 5.425], [5.601, 6.108, 9.496], [2.942, 3.976, 11.344], [9.506, 5.06, 7.756], [9.504, 5.96, 10.186], [1.04, 3.099, 13.045], [5.422, 9.258, 8.343], [1.712, 4.614, 7.482], [3.032, 2.526, 6.75], [6.487, 8.022, 6.293], [5.645, 2.652, 6.232], [4.004, 6.42, 9.827], [9.346, 2.083, 6.206], [3.34, 6.514, 8.323], [2.411, 8.58, 6.297], [6.914, 4.845, 7.49], [4.276, 1.152, 13.237], [8.411, 7.38, 8.029], [0.553, 9.405, 9.96], [9.656, 10.433, 11.724], [0.804, 2.784, 10.211], [0.404, 7.352, 8.426], [8.251, 6.157, 5.707], [1.647, 2.975, 7.504], [6.047, 0.08, 6.14], [2.493, 7.623, 12.103], [5.942, 1.275, 8.477], [4.805, 1.801, 11.803], [10.173, 9.781, 5.881], [5.936, 10.462, 9.428], [8.738, 3.546, 5.722], [5.21, 0.534, 10.809], [0.667, 8.96, 8.446], [3.668, 2.578, 10.953], [1.63, 9.021, 12.242], [3.581, 5.42, 15.182], [2.207, 5.641, 17.507], [2.045, 4.447, 23.172], [9.042, 4.44, 23.178], [0.294, 0.305, 22.881], [0.299, 7.03, 24.274], [7.387, 8.2, 20.589], [7.345, 9.489, 18.975], [7.297, 5.556, 22.894], [8.908, 0.439, 18.522], [7.297, 0.306, 22.888], [5.548, 5.886, 24.705], [0.278, 3.027, 22.69], [3.795, 1.777, 24.274], [0.36, 6.967, 18.914], [2.044, 0.637, 24.691], [9.594, 4.724, 15.793], [5.542, 3.075, 24.658], [9.034, 9.425, 21.116], [2.054, 8.33, 24.637], [3.813, 8.279, 22.685], [0.29, 1.778, 24.273], [7.633, 3.314, 14.653], [3.804, 7.032, 24.273], [3.858, 6.13, 19.56], [9.049, 8.327, 24.651], [7.224, 6.726, 19.087], [2.05, 5.89, 24.697], [2.037, 3.077, 24.64], [5.549, 9.692, 23.169], [0.334, 8.342, 20.607], [9.045, 0.632, 24.698], [3.798, 0.306, 22.879], [5.554, 8.328, 24.648], [7.33, 2.808, 20.403], [5.615, 0.052, 19.156], [5.548, 4.441, 23.181], [5.743, 5.965, 13.885], [3.51, 2.738, 20.566], [2.038, 4.249, 21.063], [3.691, 4.411, 16.865], [5.54, 0.632, 24.696], [4.223, 8.788, 18.779], [7.428, 4.275, 19.076], [7.293, 1.778, 24.28], [3.101, 10.22, 15.398], [9.044, 9.691, 23.171], [0.641, 2.455, 14.451], [9.052, 5.885, 24.702], [3.803, 3.028, 22.692], [9.752, 7.924, 11.967], [3.801, 5.554, 22.889], [9.382, 2.653, 15.441], [5.158, 1.632, 20.329], [5.587, 4.165, 20.886], [4.671, 0.192, 17.285], [9.036, 3.075, 24.656], [7.291, 3.025, 22.695], [2.047, 9.696, 23.165], [9.106, 6.94, 20.734], [0.295, 5.553, 22.888], [3.759, 7.951, 20.636], [2.123, 9.318, 21.056], [0.268, 2.898, 20.616], [8.988, 4.156, 21.036], [1.934, 6.888, 20.719], [1.862, 1.71, 20.434], [9.062, 5.644, 19.261], [5.548, 9.483, 20.969], [0.293, 8.278, 22.688], [7.301, 7.032, 24.28], [6.884, 4.405, 13.27], [7.303, 8.276, 22.69], [5.787, 3.001, 12.357], [7.3, 10.033, 12.645], [4.383, 0.996, 15.124], [0.004, 9.544, 18.977], [4.006, 2.612, 15.912], [5.645, 6.968, 20.898], [3.198, 3.711, 18.832], [9.414, 1.865, 17.237], [0.045, 4.348, 12.82], [5.304, 5.16, 17.652], [5.767, 5.551, 19.472], [8.928, 0.728, 14.692], [9.166, 6.488, 15.396], [9.938, 5.975, 12.034], [0.193, 7.476, 15.495], [9.22, 1.698, 20.182], [7.972, 8.155, 14.986], [10.465, 8.299, 17.374], [0.267, 4.36, 19.163], [7.11, 1.46, 18.836], [7.691, 9.922, 14.478], [9.019, 6.849, 17.332], [9.284, 9.603, 16.881], [2.542, 3.754, 12.914], [3.687, 9.009, 16.888], [1.914, 8.658, 17.19], [4.547, 7.782, 15.723], [1.957, 5.48, 19.333]]}, "structure_after_r2SCAN": {"cell_angstrom": [10.5, 10.5, 30.0], "elements": "O O O O O O Si Si Si O O O Si O Si Si Si Si O O O O O Si O O O Si O O Si O O O Si O O O Si O O Si O O O O O Si Si O Si O O O O O Si O O Si O Si O Si Si Si O O Si O O O O Hf Hf O Hf Hf O O Hf O O O Hf O O O O O O O Hf O Hf O O O O O Hf Hf O O O Hf Hf Hf O Hf O Hf O O O Hf O Hf O O O O O Hf O O O O O Hf O O Hf O Hf O O O Hf O O Hf Hf O O O Nb O O O O O O O Nb O Nb Ta O O O Nb O O Ta O O O Nb O O Nb", "tags": "1100110000001101000110000111010110110110110000010000101110000101010101111222211212222121212221212122212221121111211212122121111222121111111122121111111111111111111111111111", "positions_angstrom": [[6.163, 0.35, 15.23], [3.801, 5.248, 10.904], [2.245, 6.961, 6.082], [9.739, 0.756, 5.295], [0.794, 2.182, 11.742], [7.374, 9.977, 10.061], [4.377, 3.445, 6.863], [8.325, 4.834, 6.644], [2.793, 5.748, 7.01], [3.972, 4.904, 6.231], [1.731, 2.239, 8.933], [9.006, 8.667, 5.623], [4.275, 6.595, 14.389], [3.513, 7.442, 13.233], [6.05, 4.673, 8.871], [8.046, 0.144, 11.407], [5.438, 9.182, 6.7], [8.047, 7.608, 6.42], [8.058, 1.578, 7.066], [1.519, 4.207, 10.45], [3.433, 7.714, 10.643], [2.16, 9.079, 7.832], [0.265, 2.458, 6.872], [9.608, 6.411, 8.654], [4.755, 3.789, 8.424], [7.047, 3.726, 9.708], [1.346, 6.499, 11.895], [0.146, 9.186, 11.512], [3.973, 8.956, 6.024], [8.49, 6.038, 13.365], [6.451, 1.424, 6.944], [7.894, 1.733, 11.205], [8.385, 4.26, 11.749], [10.213, 9.863, 7.502], [8.281, 3.155, 10.567], [9.71, 2.956, 9.785], [1.187, 9.284, 5.425], [5.613, 6.11, 9.502], [2.912, 3.989, 11.293], [9.506, 5.06, 7.756], [9.463, 5.958, 10.171], [1.036, 3.182, 13.072], [5.422, 9.258, 8.343], [1.712, 4.614, 7.482], [3.032, 2.526, 6.75], [6.487, 8.022, 6.293], [5.645, 2.652, 6.232], [4.017, 6.442, 9.805], [9.346, 2.083, 6.206], [3.34, 6.514, 8.323], [2.411, 8.58, 6.297], [6.914, 4.845, 7.49], [4.348, 1.219, 13.171], [8.411, 7.38, 8.029], [0.527, 9.403, 9.957], [9.619, 10.411, 11.718], [0.776, 2.773, 10.198], [0.404, 7.352, 8.426], [8.251, 6.157, 5.707], [1.647, 2.975, 7.504], [6.047, 0.08, 6.14], [2.488, 7.662, 12.008], [5.942, 1.275, 8.477], [4.798, 1.836, 11.704], [10.173, 9.781, 5.881], [5.929, 10.451, 9.42], [8.738, 3.546, 5.722], [5.166, 0.536, 10.763], [0.667, 8.96, 8.446], [3.615, 2.584, 10.891], [1.619, 9.046, 12.214], [3.352, 5.424, 14.962], [1.913, 5.756, 17.23], [1.683, 4.581, 22.896], [8.68, 4.575, 22.902], [-0.069, 0.439, 22.604], [-0.064, 7.164, 23.997], [7.03, 8.296, 20.316], [6.978, 9.564, 18.699], [6.934, 5.69, 22.617], [8.55, 0.513, 18.347], [6.934, 0.441, 22.611], [5.185, 6.021, 24.428], [-0.085, 3.161, 22.413], [3.432, 1.911, 23.997], [0.058, 7.091, 18.617], [1.681, 0.771, 24.414], [9.39, 4.779, 15.741], [5.18, 3.209, 24.381], [8.678, 9.56, 20.811], [1.691, 8.464, 24.36], [3.45, 8.413, 22.408], [-0.073, 1.913, 23.996], [7.54, 3.324, 14.523], [3.441, 7.166, 23.996], [3.507, 6.211, 19.315], [8.687, 8.462, 24.374], [6.862, 6.821, 18.821], [1.687, 6.024, 24.42], [1.674, 3.211, 24.363], [5.186, 9.826, 22.892], [-0.002, 8.456, 20.33], [8.683, 0.766, 24.422], [3.436, 0.441, 22.602], [5.191, 8.463, 24.372], [6.979, 2.92, 20.149], [5.266, 0.148, 18.928], [5.186, 4.575, 22.904], [5.666, 5.915, 13.889], [3.124, 2.839, 20.308], [1.672, 4.368, 20.793], [3.365, 4.417, 16.624], [5.178, 0.766, 24.42], [3.866, 8.881, 18.558], [7.087, 4.366, 18.809], [6.93, 1.912, 24.004], [3.065, 10.162, 15.087], [8.682, 9.825, 22.895], [0.662, 2.554, 14.497], [8.689, 6.019, 24.426], [3.44, 3.162, 22.415], [9.747, 7.916, 11.994], [3.438, 5.688, 22.612], [9.292, 2.681, 15.316], [4.772, 1.751, 20.054], [5.242, 4.278, 20.621], [4.368, 0.226, 17.07], [8.674, 3.209, 24.38], [6.928, 3.159, 22.419], [1.684, 9.83, 22.888], [8.772, 7.061, 20.436], [-0.068, 5.687, 22.611], [3.399, 8.033, 20.375], [1.758, 9.433, 20.774], [-0.091, 3.027, 20.349], [8.639, 4.295, 20.764], [1.573, 6.988, 20.453], [1.483, 1.821, 20.183], [8.7, 5.745, 18.982], [5.213, 9.596, 20.719], [-0.07, 8.412, 22.411], [6.938, 7.166, 24.003], [6.855, 4.427, 13.14], [6.94, 8.41, 22.414], [5.776, 3.06, 12.177], [7.269, 10.098, 12.734], [4.353, 1.01, 15.039], [-0.349, 9.644, 18.675], [3.858, 2.619, 15.768], [5.288, 7.07, 20.639], [2.792, 3.789, 18.567], [9.181, 1.917, 17.112], [0.096, 4.495, 12.976], [4.954, 5.193, 17.415], [5.414, 5.644, 19.21], [8.995, 0.811, 14.505], [8.896, 6.492, 15.222], [9.945, 5.987, 11.987], [-0.097, 7.542, 15.302], [8.859, 1.817, 19.97], [7.751, 8.134, 14.794], [10.136, 8.406, 17.106], [-0.086, 4.479, 18.882], [6.767, 1.549, 18.622], [7.707, 9.998, 14.583], [8.674, 6.988, 17.119], [8.868, 9.702, 16.56], [2.55, 3.768, 12.866], [3.384, 9.022, 16.638], [1.576, 8.787, 16.904], [4.353, 7.723, 15.665], [1.602, 5.59, 19.033]]}, "run_times": ["melt and quench of 2 cells with the learned potential PET-MAD, 64 runs (172 atoms): 2,526 to 6,703 s each on 4 vCPUs (AMD EPYC, Intel Xeon).", "r²SCAN relaxation, 128 runs (172 atoms): 105 to 1,336 s each on 16 vCPUs (AMD EPYC, Intel Xeon).", "HSE06 single point, 4 runs (172 atoms): 536 to 884 s each on 16 vCPUs (AMD EPYC)."]}